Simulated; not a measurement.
{"formula": "YSeS", "space_group": "P2_1/c", "property": "plasma frequency and Fermi velocity", "method": {"name": "r²SCAN", "program": "The DFT code and BoltzTraP2 26.3.1", "known_error": "In our tests on 28 metals, its plasma frequencies missed the measured ones by 13% in the median and were mostly too high, most of all in the magnets Fe and FeSn, at 1.7 and 2.6 times the measured."}, "notes": ["BoltzTraP2 interpolated the bands from 4386 irreducible k-points. The sums over the Fermi surface are at 300 K, without spin–orbit coupling. The plasma frequency is Drude's, unscreened. All electrons are taken to have one mean free path λ, which isn't calculated. Correlations that make electrons heavier are left out."], "caution": "Some of these results are doubtful; see the notes after them.", "structure": {"cell": {"a": 8.033, "b": 3.992, "c": 8.096, "beta": 90.16}, "sites": [["Y", "4e", 0.2144, 0.2192, 0.3728], ["Se", "4e", 0.4978, 0.6937, 0.3794], ["S", "4e", 0.1305, 0.7405, 0.1257]], "relaxed_in": "r²SCAN", "starting_structure": "a guess, made by putting other elements into another crystal's structure, and relaxing or resizing it with learned potentials"}, "values": {"plasma_frequency_eV": 1.37, "rms_fermi_velocity_1e5_m_per_s": 4.66, "resistivity_times_mean_free_path_1e-16_ohm_m2": 133, "lowest_plasma_frequency_eV": 0.61, "highest_plasma_frequency_eV": 1.85, "resistivity_times_mean_free_path_along_best_axis_1e-16_ohm_m2": 78.4, "resistivity_times_mean_free_path_along_worst_axis_1e-16_ohm_m2": 553}, "ground_state": {"method": "r²SCAN", "program": "dft", "energy_above_hull_meV_per_atom": 51, "magnetic_order": "none"}, "notes_on_the_results": {"notes": ["The plasma frequency is 1.85 eV along c, 1.38 along b and 0.61 along a, with a root mean square of 1.37. On their own k-mesh, these sums have 0.072 states per eV and atom at the Fermi level.", "The resistivity times λ is 78.4 × 10⁻¹⁶ Ω m² along c, 125 along b and 553 along a, with a harmonic mean of 133.", "In this method it has few carriers, whose number rests on a slight overlap of the bands, so these figures are only rough.", "The remaining notes are on the crystal's structure and ground state.", "Another structure of this formula, one from Alexandria in space group Immm, lies 35 meV per atom below the crystal."]}, "run_times": {"this_property": ["r²SCAN single point with band energies, 11 runs (12 atoms, 192 k-points): from 9 s (bands at 218 k-points) to 53 s (bands at 1,462 k-points) on 16 vCPUs (AMD EPYC), summing to 5.0 min.", "BoltzTraP2, band interpolation and Boltzmann transport, 4 runs (12 atoms, 3 bands): from 3 s (82 irreducible k-points) to 16 s (1,560 irreducible k-points) on 4 vCPUs (AMD EPYC), summing to 28 s.", "BoltzTraP2, band interpolation and Boltzmann transport (12 atoms, 3 bands, 4,386 irreducible k-points): 37 s on 32 vCPUs (AMD EPYC).", "Together these used 1.7 vCPU-hours."]}}